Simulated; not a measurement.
{"formula": "NaPb2IO6", "space_group": "P2_1/c", "property": "phonon spectrum", "method": {"name": "harmonic phonons by finite displacements in r²SCAN", "program": "The DFT code for the forces and phonopy 4.13 for the dynamical matrices, with our own scripts for the force constants, their interpolation and the sums", "known_error": "In our tests of r²SCAN on insulators without moments, the highest optical frequency at Γ, without any longitudinal shift, was typically 1.3% from the measured one (91 crystals) and the entropy at 298 K 1.2% (62), with nine in ten within about 6 and 4%, but one soft polar mode was 30% too low. Those tests had phonopy's usual interpolation, and not this one, which hasn't been tested against measurement. It's least sure for the softest sound waves, which it can make too stiff or too soft, and so for the displacements, above all in layers, chains or molecules."}, "notes": ["The force constants are from frozen waves at 8 distinct wavevectors, on a superlattice that is at least 11 Å across. One further wave was calculated apart, and the interpolation doesn't use it.", "The LO–TO splitting is from Born charges and ε∞ found by perturbation theory with r²SCAN.", "The sums over the modes are given whether or not the crystal survives to each temperature, and leave out anharmonicity and thermal expansion.", "An instability between the calculated wavevectors could be missed, as could a weak one to a uniform strain.", "The Debye temperature is that of a Debye spectrum with the same mean frequency, and can lie far from the usual one, which rests on the sound waves.", "Wavevectors q are in the reciprocal axes of the conventional cell.", "The vibrations are calculated without spin–orbit coupling, which can shift them with such heavy atoms.", "The remaining notes are on the crystal's structure and ground state.", "The gap in r²SCAN is typically 20 to 30% too narrow, by our tests.", "With spin–orbit coupling a gap in r²SCAN is usually too narrow, so it needn't be nearer the real one than the gap without."], "structure": {"cell": {"a": 6.023, "b": 5.687, "c": 10.15, "beta": 125.73}, "sites": [["Na", "2a", 0, 0, 0], ["Pb", "4e", 0.2652, 0.0142, 0.7589], ["I", "2d", 0.5, 0, 0.5], ["O", "4e", 0.2077, 0.0363, 0.2796], ["O", "4e", 0.3233, 0.2057, 0.5577], ["O", "4e", 0.3306, 0.7373, 0.5204]], "relaxed_in": "r²SCAN", "starting_structure": "a calculated one from the Materials Project"}, "values": {"has_imaginary_modes": false, "highest_frequency_cm-1": 706, "optical_frequencies_at_gamma_cm-1": [44, 49, 49, 53, 56, 62, 63, 66, 67, 74, 78, 87, 93, 107, 116, 133, 149, 150, 153, 190, 190, 190, 202, 215, 216, 230, 231, 268, 272, 288, 302, 305, 325, 378, 383, 387, 391, 399, 401, 405, 409, 411, 419, 458, 471, 587, 603, 605, 629, 632, 643, 649, 651, 660, 681, 702, 705], "frequencies_at_zone_boundary_cm-1": {"q = (1/2, 0, 1/2)": [28, 28, 44, 44, 46, 46, 52, 52, 58, 58, 71, 71, 75, 75, 119, 119, 131, 131, 140, 140, 149, 149, 182, 182, 191, 191, 217, 217, 231, 231, 273, 273, 292, 292, 298, 298, 382, 382, 387, 387, 408, 408, 410, 410, 449, 449, 467, 467, 605, 605, 624, 624, 633, 633, 660, 660, 679, 679, 704, 704], "q = (0, 0, 1/2)": [31, 31, 35, 35, 50, 50, 56, 56, 63, 63, 72, 72, 79, 79, 84, 84, 120, 120, 147, 147, 163, 163, 189, 189, 198, 198, 222, 222, 232, 232, 271, 271, 295, 295, 311, 311, 385, 385, 392, 392, 403, 403, 411, 411, 435, 435, 472, 472, 595, 595, 619, 619, 636, 636, 651, 651, 696, 696, 704, 704], "q = (1/2, 0, 0)": [32, 43, 44, 46, 49, 52, 52, 55, 60, 60, 61, 64, 66, 80, 103, 111, 119, 126, 142, 148, 154, 161, 177, 187, 188, 194, 217, 223, 231, 232, 261, 272, 285, 296, 300, 303, 382, 383, 384, 384, 394, 404, 408, 414, 449, 456, 460, 467, 600, 612, 624, 627, 633, 634, 639, 652, 685, 690, 704, 706], "q = (1/2, 1/2, 0)": [39, 39, 44, 44, 58, 58, 61, 61, 64, 64, 72, 72, 98, 98, 111, 111, 122, 122, 140, 140, 155, 155, 180, 180, 190, 190, 217, 217, 231, 231, 268, 268, 280, 280, 312, 312, 390, 390, 402, 402, 405, 405, 414, 414, 461, 461, 462, 462, 614, 614, 627, 627, 639, 639, 658, 658, 675, 675, 703, 703], "q = (1/2, 1/2, 1/2)": [44, 44, 45, 45, 56, 56, 57, 57, 63, 63, 65, 65, 89, 89, 103, 103, 115, 115, 149, 149, 159, 159, 186, 186, 190, 190, 216, 216, 230, 230, 265, 265, 280, 280, 313, 313, 395, 395, 396, 396, 407, 407, 412, 412, 452, 452, 474, 474, 611, 611, 633, 633, 644, 644, 647, 647, 680, 680, 702, 702], "q = (0, 1/2, 0)": [46, 46, 51, 51, 53, 53, 60, 60, 66, 66, 85, 85, 88, 88, 105, 105, 113, 113, 140, 140, 158, 158, 190, 190, 198, 198, 219, 219, 230, 230, 271, 271, 286, 286, 320, 320, 387, 387, 403, 403, 407, 407, 411, 411, 439, 439, 476, 476, 605, 605, 623, 623, 627, 627, 654, 654, 690, 690, 704, 704], "q = (0, 1/2, 1/2)": [49, 49, 51, 51, 55, 55, 59, 59, 64, 64, 72, 72, 99, 99, 102, 102, 113, 113, 142, 142, 162, 162, 190, 190, 195, 195, 220, 220, 232, 232, 266, 266, 286, 286, 320, 320, 389, 389, 395, 395, 404, 404, 410, 410, 458, 458, 460, 460, 608, 608, 625, 625, 626, 626, 639, 639, 699, 699, 704, 704]}, "dispersion_cm-1": {"(ζ, 0, 0)": {"ζ = 0": [0, 0, 0, 44, 49, 49, 53, 57, 63, 64, 66, 67, 74, 78, 93, 107, 108, 133, 144, 149, 150, 153, 190, 190, 190, 202, 215, 225, 231, 247, 268, 274, 288, 302, 305, 325, 378, 383, 387, 391, 401, 405, 409, 411, 419, 458, 469, 471, 587, 603, 605, 629, 632, 649, 651, 659, 681, 696, 702, 705], "ζ = 1/4*": [27, 29, 45, 48, 48, 51, 54, 58, 58, 61, 68, 70, 75, 78, 105, 113, 118, 124, 138, 149, 152, 156, 186, 187, 191, 191, 215, 225, 230, 240, 270, 271, 294, 294, 302, 309, 381, 384, 385, 386, 405, 407, 410, 412, 429, 457, 466, 471, 593, 607, 616, 629, 631, 635, 649, 657, 686, 692, 704, 705], "ζ = 1/2": [32, 43, 44, 46, 49, 52, 52, 55, 60, 60, 61, 64, 66, 80, 103, 111, 119, 126, 142, 148, 154, 161, 177, 187, 188, 194, 217, 223, 231, 232, 261, 272, 285, 296, 300, 303, 382, 383, 384, 384, 394, 404, 408, 414, 449, 456, 460, 467, 600, 612, 624, 627, 633, 634, 639, 652, 685, 690, 704, 706]}, "(0, ζ, 0)": {"ζ = 0": [0, 0, 0, 44, 49, 50, 53, 56, 62, 63, 66, 74, 78, 87, 93, 106, 116, 133, 139, 149, 150, 158, 190, 190, 202, 205, 216, 222, 230, 245, 269, 272, 290, 302, 311, 325, 378, 383, 391, 399, 401, 405, 408, 411, 419, 455, 458, 490, 587, 603, 605, 632, 633, 643, 649, 660, 677, 702, 703, 705], "ζ = 1/4*": [29, 31, 38, 50, 51, 57, 61, 63, 65, 68, 72, 76, 83, 90, 103, 109, 120, 132, 136, 143, 144, 153, 185, 194, 198, 205, 218, 220, 229, 239, 271, 274, 285, 293, 314, 322, 384, 388, 399, 402, 405, 407, 407, 411, 419, 453, 464, 486, 594, 609, 611, 620, 632, 639, 650, 669, 674, 699, 702, 705], "ζ = 1/2": [46, 46, 51, 51, 53, 53, 60, 60, 66, 66, 85, 85, 88, 88, 105, 105, 113, 113, 140, 140, 158, 158, 190, 190, 198, 198, 219, 219, 230, 230, 271, 271, 286, 286, 320, 320, 387, 387, 403, 403, 407, 407, 411, 411, 439, 439, 476, 476, 605, 605, 623, 623, 627, 627, 654, 654, 690, 690, 704, 704]}, "(0, 0, ζ)": {"ζ = 0": [0, 0, 0, 44, 49, 49, 53, 56, 63, 66, 67, 74, 78, 79, 87, 93, 107, 133, 149, 150, 153, 155, 190, 190, 196, 202, 215, 228, 231, 244, 268, 274, 288, 302, 305, 327, 378, 383, 387, 393, 401, 402, 409, 411, 419, 458, 471, 473, 587, 603, 605, 629, 637, 649, 650, 651, 681, 702, 705, 705], "ζ = 1/4*": [17, 19, 34, 42, 45, 49, 54, 57, 61, 69, 70, 73, 75, 80, 86, 88, 112, 128, 145, 150, 159, 160, 184, 194, 195, 201, 216, 228, 231, 238, 269, 273, 290, 300, 306, 320, 383, 384, 389, 394, 401, 404, 407, 417, 418, 451, 471, 473, 590, 601, 609, 628, 637, 641, 650, 651, 687, 703, 703, 705], "ζ = 1/2": [31, 31, 35, 35, 50, 50, 56, 56, 63, 63, 72, 72, 79, 79, 84, 84, 120, 120, 147, 147, 163, 163, 189, 189, 198, 198, 222, 222, 232, 232, 271, 271, 295, 295, 311, 311, 385, 385, 392, 392, 403, 403, 411, 411, 435, 435, 472, 472, 595, 595, 619, 619, 636, 636, 651, 651, 696, 696, 704, 704]}}, "density_of_states": {"bin_width_cm-1": 40, "percent_of_modes": [2, 18, 7, 9, 7, 7, 4, 6, 0, 7, 8, 6, 0, 0, 1, 9, 5, 6]}, "mean_frequency_cm-1": 302, "mean_frequency_by_element_cm-1": {"Na": 210, "Pb": 68, "I": 265, "O": 401}, "debye_temperature_of_the_mean_frequency_K": 579, "widest_gap_cm-1": 97, "branch_groups": [{"branches": 22, "range_cm-1": [0, 164], "kinetic_energy_percent": {"Pb": 53, "O": 30, "I": 15}}, {"branches": 4, "range_cm-1": [177, 205], "kinetic_energy_percent": {"O": 46, "Na": 45}}, {"branches": 4, "range_cm-1": [215, 252], "kinetic_energy_percent": {"Na": 90}}, {"branches": 6, "range_cm-1": [261, 328], "kinetic_energy_percent": {"O": 96}}, {"branches": 12, "range_cm-1": [378, 490], "kinetic_energy_percent": {"O": 87, "I": 12}}, {"branches": 12, "range_cm-1": [587, 706], "kinetic_energy_percent": {"O": 93}}], "zero_point_energy_meV_per_atom": 56.2, "vibrational_free_energy_meV_per_atom": {"50 K": 55, "100 K": 52, "200 K": 36, "298 K": 13, "600 K": -98, "1000 K": -300}, "vibrational_entropy_J_per_K_mol_atoms": {"50 K": 4.1, "100 K": 9.9, "200 K": 19.4, "298 K": 26.8, "600 K": 42.2, "1000 K": 54.5}, "isochoric_heat_capacity_J_per_K_mol_atoms": {"50 K": 6.1, "100 K": 10.8, "200 K": 16.8, "298 K": 20.1, "600 K": 23.4, "1000 K": 24.4}, "isochoric_specific_heat_at_298_K_J_per_g_K": 0.304, "mean_on_site_force_constant_N_per_m": {"Na": 62, "Pb": 83, "I": 826, "O": 190}, "rms_displacement_along_one_axis_at_298_K_Å": {"Na": 0.108, "Pb": 0.113, "I": 0.074, "O": 0.12}, "rms_displacement_along_one_axis_at_0_K_Å": {"Na": 0.062, "Pb": 0.038, "I": 0.031, "O": 0.064}, "rms_displacement_by_axis_at_298_K_Å": {"Na": {"a": 0.103, "b": 0.111, "c": 0.109}, "Pb": {"a": 0.117, "b": 0.115, "c": 0.112}, "I": {"a": 0.076, "b": 0.072, "c": 0.073}, "O": {"a": 0.121, "b": 0.119, "c": 0.121}}}, "ground_state": {"method": "r²SCAN", "program": "dft", "energy_above_hull_meV_per_atom": 0, "magnetic_order": "none"}, "notes_on_the_results": {"notes": ["For the interpolation, each force constant, apart from the dipoles' part, which is summed by Ewald's method, is shared among its pair's periodic images, with weights that fall as the seventh power of their distance, and the shares are then adjusted to meet Born and Huang's conditions of rotational invariance and zero stress. That leaves the modes at the superlattice's own wavevectors as they were calculated.", "Calculated apart, the lowest mode is 21 cm⁻¹ at q = (1/8, 0, 1/8), where the interpolation gives 20.", "The optical frequencies at Γ are without the shift of the longitudinal modes, which takes none above the highest.", "The zone's boundary is listed only where a wave doubles the cell. The softest mode there has 60% of its kinetic energy on Pb and 29% on O. O moves furthest.", "The dispersion's lines are in the reciprocal axes of the conventional cell, and run from Γ up to the wave that doubles the primitive cell. A point with * is interpolated, which is least sure for the lowest branches, and can make a real mode imaginary, or an imaginary one real. At ζ = 0 the longitudinal modes have their shift for that direction."]}, "run_times": {"this_property": ["r²SCAN single point, 2 runs (20 atoms, 64 k-points): 20 to 23 s each on 4 vCPUs (AMD EPYC).", "r²SCAN single point, 159 runs: from 11 s (20 atoms, 64 k-points) to 2.2 min (160 atoms, 8 k-points) on 16 vCPUs (AMD EPYC), summing to 78 min.", "r²SCAN DFPT permittivity and Born charges with their ground state (20 atoms, 36 k-points, further k-points of its own for the field's response): 20 s on 16 vCPUs (AMD EPYC).", "phonopy, phonon spectrum and thermal properties from given force constants (20 atoms): 5 s on 4 vCPUs (AMD EPYC).", "phonopy, phonon spectrum and thermal properties from given force constants (20 atoms): 45 s on 1 vCPU (Intel Xeon).", "phonopy, phonon density of states from given force constants (20 atoms): 13 s on 1 vCPU (Intel Xeon).", "phonopy, phonon dispersion from given force constants (20 atoms): 1 s on 1 vCPU (Intel Xeon).", "Together these used 21 vCPU-hours."]}}